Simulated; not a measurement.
{"formula": "Sc5Sn2Bi", "space_group": "I4/mcm", "property": "relaxed structure and formation energy", "method": {"name": "r²SCAN", "program": "our DFT code", "known_error": "On alloys and other crystals with few anions or none in our tests, it missed measured formation enthalpies by 0.05 eV per atom and volumes by 1.5% on average. Its competing phases and elements may have used any of our builds. Put on one zero, their energies agreed within 0.13 meV per atom in nine of ten, but about one magnetic run in fifty ended in another state."}, "notes": ["The values with spin–orbit coupling rest on a further run, with no atom moved and the spins started along c. All the others leave it out. In our tests on six compounds, our DFT code and VASP differed by 0.01 eV per atom on average in the coupling's effect on the formation energy.", "The hull is built from a list of measured and predicted phases of these elements, in the same method. Most of those were relaxed by a learned potential and then loosely by DFT, which in a few left the potential's cell as it was.", "In our tests the cohesive energies of 22 transition metals missed by 0.4 eV per atom on average, and a compound carries its elements' errors in proportion.", "Without spin–orbit coupling, which lowers free atoms of Tl, Pb, Bi and Po, the cohesive energy is too high.", "The states at the Fermi level are averaged over about 0.1 eV.", "A label such as Sc1 counts that element's sites, in the structure's order.", "Our list of phases has no other structure of this formula, so none was compared.", "r²SCAN puts grey tin, the reference for Sn, about 0.1 eV per atom too far below white tin, the metal (against the real difference in Mehl et al., arXiv:2010.07168). So a metal's formation energy can be about 0.1 eV too high for each Sn atom, as our fit to measured intermetallics also finds, with a wide scatter. That changes its energy above the hull only where elemental Sn is a competing phase.", "r²SCAN can give a metal moments that are too large, or that the real one lacks, and can choose the wrong order."], "values": {"formation_energy_eV_per_atom": -0.664, "energy_above_hull_meV_per_atom": 75, "cohesive_energy_eV_per_atom": 4.28, "band_gap_eV": 0.0, "states_at_fermi_level_per_eV_per_atom": 0.79, "unenhanced_sommerfeld_coefficient_mJ_per_K2_per_mol_of_atoms": 1.85, "density_g_per_cm3": 5.82, "volume_Å3_per_atom": 23.92, "magnetic_order": "ferromagnetic", "kind_of_order_is_decided_in_this_method": true, "net_moment_μB_per_formula_unit": 2.28, "formation_energy_with_spin_orbit_eV_per_atom": -0.652, "band_gap_with_spin_orbit_eV": 0.0, "states_at_fermi_level_with_spin_orbit_per_eV_per_atom": 0.78, "dimensions_of_bonding": 3, "is_polar": false, "nearest_neighbours_Å": {"Sc–Sn": 2.92, "Sc–Bi": 3.17}, "neighbours": {"Sc1": "4 Sn at 2.93 Å, 2 Bi at 3.26 Å and 8 Sc at 3.50 Å", "Sc2": "3 Sn (1 at 2.92 and 2 at 3.03 Å), 2 Bi at 3.17 Å and 6 Sc at 3.30 to 3.51 Å", "Sn": "8 Sc (2 at 2.92, 2 at 2.93 and 4 at 3.03 Å) and 1 Sn at 3.15 Å", "Bi": "10 Sc (8 at 3.17 and 2 at 3.26 Å)"}, "lowest_mixture_of_other_formulas": [{"formula": "Sc5Sn3", "space_group": "P6_3/mcm", "share_of_atoms": 0.667, "formation_energy_eV_per_atom": -0.753, "structure_is_from": "the Materials Project"}, {"formula": "Sc5Bi3", "space_group": "Pnma", "share_of_atoms": 0.333, "formation_energy_eV_per_atom": -0.711, "structure_is_from": "the Materials Project"}], "energy_above_that_mixture_meV_per_atom": 75}, "structure": {"cell": {"a": 7.657, "c": 13.054}, "sites": [["Sc", "4c", 0, 0, 0], ["Sc", "16l", 0.1551, 0.6551, 0.1509], ["Sn", "8h", 0.3546, 0.8546, 0], ["Bi", "4a", 0, 0, 0.25]], "relaxed_in": "r²SCAN", "before_relaxation": {"source": "a guess, made by putting other elements into a known structure and scaling its cell", "space_group": "I4/mcm", "cell": {"a": 7.436, "c": 13.584}, "sites": [["Sc", "4c", 0, 0, 0], ["Sc", "16l", 0.1701, 0.6701, 0.137], ["Sn", "8h", 0.3803, 0.8803, 0], ["Bi", "4a", 0, 0, 0.25]]}}, "notes_on_the_results": {"notes": ["DFT reaches this structure both by itself and after a learned potential has taken the relaxation's first steps. No distortion of lower symmetry was looked for, except any that an order of spins or orbitals brings, so the crystal may be unstable against one.", "The formation energy is relative to hcp Sc (ferromagnetic in r²SCAN, unlike the real metal; the moments lower that metal by about 40 meV per Sc atom), grey Sn and rhombohedral Bi."]}, "run_times": {"relaxation_and_ground_state": ["The learned potential PET-MAD, first guess at the structure, which DFT may not use (16 atoms): 11 s on 4 vCPUs (AMD EPYC).", "Our DFT code, r²SCAN single point, 3 runs (16 atoms): from 15 s to 39 s (both of those: 3×3×3 k-mesh, spin-polarised) on 4 vCPUs, summing to 85 s.", "Our DFT code, r²SCAN single point, 18 runs (spin-polarised): from 12 s (16 atoms, 128 k-points, light settings) to 62 s (32 atoms, 128 k-points) on 16 vCPUs (Intel Xeon), summing to 9.3 min.", "Our DFT code, r²SCAN relaxation, 4 runs (spin-polarised): from 14 s (16 atoms, 36 k-points, 5 steps) to 1.7 min (32 atoms, 128 k-points, 4 steps) on 16 vCPUs (Intel Xeon), summing to 2.8 min.", "Our DFT code, r²SCAN single point with band energies (16 atoms, 256 k-points, bands at 70 k-points, spin-polarised): 26 s on 16 vCPUs (AMD EPYC).", "Our DFT code, r²SCAN single point with density of states (16 atoms, 75 k-points, 600-point k-mesh for the density of states, spin-polarised): 26 s on 16 vCPUs (Intel Xeon).", "Our DFT code, r²SCAN+SOC single point with density of states (16 atoms, 75 k-points, 600-point k-mesh for the density of states): 97 s on 16 vCPUs (Intel Xeon).", "Together these used 4.0 vCPU-hours."]}}